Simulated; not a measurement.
{"series": "Core levels after adsorption of SiH2Cl2 on AlN(10-10)", "what_changes": "how the surface is ended", "about": "These values are gathered from the members' own records, and the series may have further members that aren't given here. A pair of members is compared in the methods that have both. The methods disagree on it if two put it in opposite orders, each by more than any stated margin, and it's otherwise too close to tell if one is within that margin. Signs are counted likewise. A percentage is null where the mean size is within the margin. Agreement between methods doesn't show that they're right.", "quantities": [{"quantity": "Si 2p3/2 binding energy from the clean face's vacuum level, in eV", "methods_and_checks": ["Plane-wave PAW DFT in VASP 6.6.1, as the difference of total energies with and without a core hole, corrected on a surface for the hole's periodic images. Each functional takes the same structure, which r²SCAN+rVV10 in our DFT code relaxed, mostly from a learned potential's proposal. Each element's binding energies are tied to one measured line, so the functionals' agreement on their size shows little, and it's their changes between members that test them. The runs have a frozen core, and on our test molecules r²SCAN's 2p shifts of Al, Si, P and S were on average 6 to 7% larger than all-electron PySCF's, by up to 0.6 eV, and some metals' were off by as large a share or more. A small shift whose initial- and final-state parts nearly cancel can be off by a larger one. A member with unlike atoms of an element gives the sort that its note names. Unless the quantity names an element, that atom can be of another element from one member to the next, as the one that binds comes first. Outside metals each face has its own zero, its vacuum level, so a change of binding energy between faces includes that of their potentials, and spectra wouldn't show it as it stands. Members can differ in their site and coverage, and their own records have the known errors."], "members": [{"member": "bare AlN(10-10)", "note": "2p3/2 of Si in SiH2Cl2, bonded to 2 H and 2 Cl; its own record has a doubt; its sort is unchecked against measurements. Its energy was slow to settle, probably as electrons drifted into a level that the hole pulls down, so every functional's value may include some or all of that transfer.", "HSE06": 108.57, "PBEsol": 108.19}, {"member": "AlN(10-10), with one NH₂ on each top Al and one H on each top N", "note": "2p3/2 of Si in SiH2Cl2, bonded to 2 H and 2 Cl, and to 2 N of the surface; its own record has a doubt; its sort is unchecked against measurements", "r²SCAN": 105.19, "HSE06": 105.27, "PBEsol": 105.02}, {"member": "AlN(10-10), with one OH on each top Al and one H on each top N", "note": "2p3/2 of Si in SiH2Cl2, bonded to 2 H and 2 Cl, and to O of the surface; its sort is unchecked against measurements", "r²SCAN": 106.89, "HSE06": 106.96, "PBEsol": 106.7}]}, {"quantity": "shift from free SiH2Cl2's Si bonded to 2 H and 2 Cl, in eV", "methods_and_checks": ["Plane-wave PAW DFT in VASP 6.6.1, as the difference of total energies with and without a core hole, corrected on a surface for the hole's periodic images. Each functional takes the same structure, which r²SCAN+rVV10 in our DFT code relaxed, mostly from a learned potential's proposal. Each element's binding energies are tied to one measured line, so the functionals' agreement on their size shows little, and it's their changes between members that test them. The runs have a frozen core, and on our test molecules r²SCAN's 2p shifts of Al, Si, P and S were on average 6 to 7% larger than all-electron PySCF's, by up to 0.6 eV, and some metals' were off by as large a share or more. A small shift whose initial- and final-state parts nearly cancel can be off by a larger one. A member with unlike atoms of an element gives the sort that its note names. Unless the quantity names an element, that atom can be of another element from one member to the next, as the one that binds comes first. Outside metals each face has its own zero, its vacuum level, so a change of binding energy between faces includes that of their potentials, and spectra wouldn't show it as it stands. Members can differ in their site and coverage, and their own records have the known errors."], "members": [{"member": "bare AlN(10-10)", "note": "2p3/2 of Si in SiH2Cl2, bonded to 2 H and 2 Cl; counted from free SiH2Cl2's Si bonded to 2 H and 2 Cl; its own record has a doubt; its sort is unchecked against measurements. Its energy was slow to settle, probably as electrons drifted into a level that the hole pulls down, so every functional's value may include some or all of that transfer.", "HSE06": -0.32, "PBEsol": -0.54}, {"member": "AlN(10-10), with one NH₂ on each top Al and one H on each top N", "note": "2p3/2 of Si in SiH2Cl2, bonded to 2 H and 2 Cl, and to 2 N of the surface; counted from free SiH2Cl2's Si bonded to 2 H and 2 Cl; its own record has a doubt; its sort is unchecked against measurements", "r²SCAN": -3.65, "HSE06": -3.61, "PBEsol": -3.72}, {"member": "AlN(10-10), with one OH on each top Al and one H on each top N", "note": "2p3/2 of Si in SiH2Cl2, bonded to 2 H and 2 Cl, and to O of the surface; counted from free SiH2Cl2's Si bonded to 2 H and 2 Cl; its sort is unchecked against measurements", "r²SCAN": -1.96, "HSE06": -1.93, "PBEsol": -2.04}]}, {"quantity": "Cl 2p3/2 binding energy from the clean face's vacuum level, in eV", "methods_and_checks": ["Plane-wave PAW DFT in VASP 6.6.1, as the difference of total energies with and without a core hole, corrected on a surface for the hole's periodic images. Each functional takes the same structure, which r²SCAN+rVV10 in our DFT code relaxed, mostly from a learned potential's proposal. Each element's binding energies are tied to one measured line, so the functionals' agreement on their size shows little, and it's their changes between members that test them. The runs have a frozen core, and on our test molecules r²SCAN's 2p shifts of Al, Si, P and S were on average 6 to 7% larger than all-electron PySCF's, by up to 0.6 eV, and some metals' were off by as large a share or more. A small shift whose initial- and final-state parts nearly cancel can be off by a larger one. A member with unlike atoms of an element gives the sort that its note names. Unless the quantity names an element, that atom can be of another element from one member to the next, as the one that binds comes first. Outside metals each face has its own zero, its vacuum level, so a change of binding energy between faces includes that of their potentials, and spectra wouldn't show it as it stands. Members can differ in their site and coverage, and their own records have the known errors."], "members": [{"member": "bare AlN(10-10)", "note": "2p3/2 of Cl in SiH2Cl2, bonded to Si, and to Al of the surface; its own record has a doubt; its sort is unchecked against measurements", "r²SCAN": 206.5, "HSE06": 206.47, "PBEsol": 206.37}, {"member": "AlN(10-10), with one NH₂ on each top Al and one H on each top N", "note": "2p3/2 of Cl in SiH2Cl2, bonded to Si; its own record has a doubt; its sort is unchecked against measurements", "r²SCAN": 201.69, "HSE06": 201.63, "PBEsol": 201.74}, {"member": "AlN(10-10), with one OH on each top Al and one H on each top N", "note": "2p3/2 of Cl in SiH2Cl2, bonded to Si; its sort is unchecked against measurements", "r²SCAN": 203.15, "HSE06": 203.12, "PBEsol": 203.16}], "agreement": {"margin": 0.1, "all methods": {"on_each_member's_sign": {"agree": 3, "disagree": 0}, "on_each_pair's_order": {"agree": 3, "disagree": 0}}, "HSE06 against r²SCAN": {"on_each_member's_sign": {"agree": 3, "disagree": 0}, "on_each_pair's_order": {"agree": 3, "disagree": 0}, "mean_difference": -0.04, "mean_absolute_difference_as_percent_of_the_mean_size": 0.0, "mean_absolute_difference_in_changes_between_members_as_percent_of_their_mean_size": 0.6}, "PBEsol against r²SCAN": {"on_each_member's_sign": {"agree": 3, "disagree": 0}, "on_each_pair's_order": {"agree": 3, "disagree": 0}, "mean_difference": -0.0233, "mean_absolute_difference_as_percent_of_the_mean_size": 0.0, "mean_absolute_difference_in_changes_between_members_as_percent_of_their_mean_size": 3.7}}}, {"quantity": "shift from free SiH2Cl2's Cl bonded to Si, in eV", "methods_and_checks": ["Plane-wave PAW DFT in VASP 6.6.1, as the difference of total energies with and without a core hole, corrected on a surface for the hole's periodic images. Each functional takes the same structure, which r²SCAN+rVV10 in our DFT code relaxed, mostly from a learned potential's proposal. Each element's binding energies are tied to one measured line, so the functionals' agreement on their size shows little, and it's their changes between members that test them. The runs have a frozen core, and on our test molecules r²SCAN's 2p shifts of Al, Si, P and S were on average 6 to 7% larger than all-electron PySCF's, by up to 0.6 eV, and some metals' were off by as large a share or more. A small shift whose initial- and final-state parts nearly cancel can be off by a larger one. A member with unlike atoms of an element gives the sort that its note names. Unless the quantity names an element, that atom can be of another element from one member to the next, as the one that binds comes first. Outside metals each face has its own zero, its vacuum level, so a change of binding energy between faces includes that of their potentials, and spectra wouldn't show it as it stands. Members can differ in their site and coverage, and their own records have the known errors."], "members": [{"member": "bare AlN(10-10)", "note": "2p3/2 of Cl in SiH2Cl2, bonded to Si, and to Al of the surface; counted from free SiH2Cl2's Cl bonded to Si; its own record has a doubt; its sort is unchecked against measurements", "r²SCAN": 0.05, "HSE06": 0.04, "PBEsol": -0.09}, {"member": "AlN(10-10), with one NH₂ on each top Al and one H on each top N", "note": "2p3/2 of Cl in SiH2Cl2, bonded to Si; counted from free SiH2Cl2's Cl bonded to Si; its own record has a doubt; its sort is unchecked against measurements", "r²SCAN": -4.77, "HSE06": -4.81, "PBEsol": -4.72}, {"member": "AlN(10-10), with one OH on each top Al and one H on each top N", "note": "2p3/2 of Cl in SiH2Cl2, bonded to Si; counted from free SiH2Cl2's Cl bonded to Si; its sort is unchecked against measurements", "r²SCAN": -3.3, "HSE06": -3.31, "PBEsol": -3.3}], "agreement": {"margin": 0.1, "all methods": {"on_each_member's_sign": {"agree": 2, "disagree": 0, "too_close_to_tell": 1}, "on_each_pair's_order": {"agree": 3, "disagree": 0}}, "HSE06 against r²SCAN": {"on_each_member's_sign": {"agree": 2, "disagree": 0, "too_close_to_tell": 1}, "on_each_pair's_order": {"agree": 3, "disagree": 0}, "mean_difference": -0.02, "mean_absolute_difference_as_percent_of_the_mean_size": 0.7, "mean_absolute_difference_in_changes_between_members_as_percent_of_their_mean_size": 0.6}, "PBEsol against r²SCAN": {"on_each_member's_sign": {"agree": 2, "disagree": 0, "too_close_to_tell": 1}, "on_each_pair's_order": {"agree": 3, "disagree": 0}, "mean_difference": -0.03, "mean_absolute_difference_as_percent_of_the_mean_size": 2.3, "mean_absolute_difference_in_changes_between_members_as_percent_of_their_mean_size": 3.9}}}, {"quantity": "shift from the substrate's own line, of a surface atom that the species has changed, in eV", "methods_and_checks": ["Plane-wave PAW DFT in VASP 6.6.1, as the difference of total energies with and without a core hole, corrected on a surface for the hole's periodic images. Each functional takes the same structure, which r²SCAN+rVV10 in our DFT code relaxed, mostly from a learned potential's proposal. Each element's binding energies are tied to one measured line, so the functionals' agreement on their size shows little, and it's their changes between members that test them. The runs have a frozen core, and on our test molecules r²SCAN's 2p shifts of Al, Si, P and S were on average 6 to 7% larger than all-electron PySCF's, by up to 0.6 eV, and some metals' were off by as large a share or more. A small shift whose initial- and final-state parts nearly cancel can be off by a larger one. A member with unlike atoms of an element gives the sort that its note names. Unless the quantity names an element, that atom can be of another element from one member to the next, as the one that binds comes first. Outside metals each face has its own zero, its vacuum level, so a change of binding energy between faces includes that of their potentials, and spectra wouldn't show it as it stands. Members can differ in their site and coverage, and their own records have the known errors."], "members": [{"member": "bare AlN(10-10)", "note": "2p3/2 of surface Al bonded to 3 N, and to Cl of the species; its own record has a doubt; its sort is unchecked against measurements", "r²SCAN": 0.74, "HSE06": 0.8, "PBEsol": 0.69}, {"member": "AlN(10-10), with one NH₂ on each top Al and one H on each top N", "note": "1s of surface N bonded to 2 H and Al, and to Si of the species; its own record has a doubt; its sort is unchecked against measurements", "r²SCAN": 2.15, "HSE06": 2.1, "PBEsol": 2.0}], "agreement": {"margin": 0.1, "all methods": {"on_each_member's_sign": {"agree": 2, "disagree": 0}, "on_each_pair's_order": {"agree": 1, "disagree": 0}}, "HSE06 against r²SCAN": {"on_each_member's_sign": {"agree": 2, "disagree": 0}, "on_each_pair's_order": {"agree": 1, "disagree": 0}, "mean_difference": 0.005, "mean_absolute_difference_as_percent_of_the_mean_size": 3.8, "mean_absolute_difference_in_changes_between_members_as_percent_of_their_mean_size": 7.8}, "PBEsol against r²SCAN": {"on_each_member's_sign": {"agree": 2, "disagree": 0}, "on_each_pair's_order": {"agree": 1, "disagree": 0}, "mean_difference": -0.1, "mean_absolute_difference_as_percent_of_the_mean_size": 6.9, "mean_absolute_difference_in_changes_between_members_as_percent_of_their_mean_size": 7.1}}}]}